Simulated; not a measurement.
{"formula": "GdBiTe3", "space_group": "R3m", "property": "effective masses", "method": {"name": "r²SCAN+rVV10 without spin–orbit coupling or phonons, as the bare bands' conductivity masses, averaged over each edge's carriers at 300 K", "program": "The DFT code and BoltzTraP2 26.3.1", "known_error": "We have no test on magnets, whose masses depend strongly on the functional."}, "notes": ["A carrier's mass is the harmonic mean over directions.", "The distance to the next band is the least at one k-point, among the states within 0.1 eV of the edge.", "The masses are averaged over magnetic domains.", "The moments are held in their order, which a real crystal may have lost at 300 K. Another order, even of nearly the same energy, can halve or double a heavy mass.", "The remaining notes are on the crystal's structure and ground state.", "The ground state's two gaps alone don't show whether spin–orbit coupling has inverted the bands.", "Without spin–orbit coupling, the gap in r²SCAN+rVV10 of a compound of Pb, Bi or Po can be far wider than the real one, as it is in PbTe and Bi₂Te₃.", "With spin–orbit coupling a gap in r²SCAN+rVV10 is usually too narrow, unless the bands are inverted, so it needn't be nearer the real one than the gap without.", "r²SCAN+rVV10 can choose the wrong magnetic order, or give one to a crystal that really has none."], "caution": "Some of these results are doubtful; see the notes after them.", "structure": {"cell": {"a": 4.387, "c": 31.386}, "sites": [["Gd", "3a", 0, 0, 0], ["Bi", "3a", 0, 0, 0.2023], ["Te", "3a", 0, 0, 0.3855], ["Te", "3a", 0, 0, 0.6047], ["Te", "3a", 0, 0, 0.8157]], "relaxed_in": "r²SCAN+rVV10", "starting_structure": "a calculated one, made by putting other elements into a structure from the Materials Project or the Crystallography Open Database and relaxing it with the learned potential PET-OMat"}, "values": {"electron_mass_mₑ": 0.91, "electron_masses_by_direction_mₑ": {"in the ab plane": 0.83, "along c": 1.1}, "electron_density_of_states_mass_mₑ": 1.6, "effective_density_of_conduction_states_at_300_K_per_cm3": 4.9e+19, "distance_to_the_next_conduction_band_of_its_spin_eV": 0.11, "hole_mass_mₑ": 0.65, "hole_masses_by_direction_mₑ": {"in the ab plane": 0.67, "along c": 0.61}, "hole_density_of_states_mass_mₑ": 0.88, "effective_density_of_valence_states_at_300_K_per_cm3": 2.1e+19, "distance_to_the_next_valence_band_of_its_spin_eV": 0.2}, "ground_state": {"method": "r²SCAN+rVV10", "program": "dft", "energy_above_hull_meV_per_atom": 30, "magnetic_order": "antiferromagnetic"}, "notes_on_the_results": {"notes": ["Spin–orbit coupling, which is left out, takes much of r²SCAN+rVV10's gap, so the real masses may be far from these, and even several times lighter.", "The magnetic cell is twice as large as the crystal's primitive cell. That folds the bands, so the next band can be the same one, brought from another wavevector."]}, "run_times": {"this_property": ["r²SCAN+rVV10 single point with band energies, 7 runs (10 atoms, 196 k-points, spin-polarised): from 32 s (bands at 1 k-point) to 2.8 min (bands at 265 k-points) on 16 vCPUs (Intel Xeon), summing to 11 min.", "BoltzTraP2, band interpolation and Boltzmann transport (10 atoms, 14 bands, 824 irreducible k-points): 33 s on 4 vCPUs (AMD EPYC).", "Together these used 2.9 vCPU-hours."]}}